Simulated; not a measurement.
{"formula": "IrPdSb4", "space_group": "P2_1/c", "property": "Bader charges", "method": {"name": "r²SCAN, with Bader's analysis of the density", "program": "our DFT code", "known_error": "In our tests on over 100 crystals, our DFT code's and VASP's mean charges of an element differed by 0.01 e in the median, and by about 0.3 e at most, in perchlorates, where our DFT code's match a calculation with all the electrons."}, "notes": ["A Bader charge is not an oxidation state: in a salt it's usually smaller, and in an alloy it also counts how the atoms share the space.", "Our own script averages the atoms' charges, and gives any maximum of the density on a bond between two like atoms of a non-metal or metalloid to those atoms.", "Electrons between the atoms, as in an electride, count as an atom's unless the density has a maximum there.", "The values leave out spin–orbit coupling."], "values": {"mean_charges_e": {"Ir": -0.89, "Pd": -0.52, "Sb": 0.35}, "mean_basin_volumes_Å3": {"Ir": 22.2, "Pd": 20.2, "Sb": 23.6}}, "structure": {"cell": {"a": 6.465, "b": 6.51, "c": 6.498, "beta": 91.98}, "sites": [["Ir", "2a", 0, 0, 0], ["Pd", "2d", 0.5, 0, 0.5], ["Sb", "4e", 0.1165, 0.1284, 0.6338], ["Sb", "4e", 0.3708, 0.6282, 0.6164]], "relaxed_in": "r²SCAN", "starting_structure": "a calculated one from the Alexandria database"}, "ground_state": {"method": "r²SCAN", "program": "our DFT code", "energy_above_hull_meV_per_atom": 69, "magnetic_order": "none"}, "run_times": {"this_property": ["Our DFT code, r²SCAN single point with Bader charges (12 atoms, 320 k-points): 26 s on 16 vCPUs (Intel Xeon)."]}}